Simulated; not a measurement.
{"formula": "Cr2Sb3", "space_group": "C2/m", "property": "altermagnetism and spin splitting", "method": {"name": "r²SCAN", "program": "dft", "known_error": "Its classing of a given order agreed with a second analysis for all 137 antiferromagnets in our tests, so it is as sure as the calculated order and structure."}, "notes": ["These values belong to the calculated collinear order, which may well not be the real one, and another order would have others.", "The values leave out spin–orbit coupling.", "The remaining notes are on the crystal's structure and ground state.", "r²SCAN puts the magnetic metals Cr, Fe and Co too low in energy beside many of their compounds, so one that has been made can seem unstable, most of all where that element is among its competing phases.", "r²SCAN can give a metal moments that are too large, or that the real one lacks, and can choose the wrong order.", "r²SCAN's large moments on Cr made several metals' volumes over 5% too large in our tests."], "caution": "The crystal's structure or ground state is in some doubt; see the notes after the results.", "structure": {"cell": {"a": 13.386, "b": 4.084, "c": 9.261, "beta": 113.66}, "sites": [["Cr", "4i", 0.1105, 0, 0.3304], ["Cr", "4i", 0.2376, 0, 0.126], ["Sb", "4i", 0.1116, 0, 0.8059], ["Sb", "4i", 0.3372, 0, 0.4514], ["Sb", "4i", 0.3984, 0, 0.8698]], "relaxed_in": "r²SCAN", "starting_structure": "a guess, made by putting other elements into a known structure and scaling its cell"}, "values": {"is_altermagnet": false, "largest_spin_moment_within_a_sphere_μB": 3.31}, "ground_state": {"method": "r²SCAN", "program": "dft", "energy_above_hull_meV_per_atom": 115, "magnetic_order": "antiferromagnetic"}, "notes_on_the_results": {"notes": ["In the calculated order, spins are opposed in all of the Cr1–Cr2 pairs at 3.01 Å and in none of the Cr2–Cr2 pairs at 3.22 Å. An element's sites are numbered as they come in the structure. The real crystal's pattern can be another.", "It isn't an altermagnet, since a translation takes one spin's atoms to the other's, which makes the two spins' bands the same at every k-point. None of the orders that were searched is one.", "The remaining notes are on the crystal's structure and ground state.", "The crystal's relaxation moved far from the starting structure."]}}